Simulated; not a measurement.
{"formula": "SrPdAuSn2", "space_group": "P4/nmm", "property": "orbital make-up of the electronic states", "method": {"name": "r²SCAN, with Löwdin's projections of the states", "program": "our DFT code", "known_error": "In our tests on 61 crystals, our DFT code and VASP agreed within 0.05 eV on a centre and 1 point on a share nine times in ten, but another choice of orbitals often changes a share by 10 to 60% of itself, and typically moves a centre by 0.1 eV, or by 0.3 for an early metal's d and 0.7 for a metal's p."}, "notes": ["Our DFT code projects the states on free atoms' orbitals, made orthogonal by Löwdin's method, and our own script averages over energy, so counts and shares are approximate.", "A shell's centre is the mean energy of the middle 80% of its filled states, over all its element's atoms, and its marks are the means around their 10% and 90% points. Its count includes its share of the bonds, so a formally empty shell has one too.", "Energies are from the Fermi level, and states are counted down to −12 eV, or −17 for Sn 5s and Sn 5p. A shell may have gaps between its marks, so its centre is a mean and needn't be a level. Weight in a distant band can pull a mark far out, and the centre too.", "Densities of states are of both spins, and are converged to about 5%, except beside narrow peaks and in dips. Those at the Fermi level are averaged over about 0.1 eV, so beside a steep edge they take in its tail.", "The rest of the states lies in shells that aren't named, such as most elements' outer s, or in no orbital, as between the atoms. Most metals' empty p shells aren't projected on, so their neighbours' counts and shares take in part of that weight.", "The empty d shell of Sr is projected on for the shares, and not for the counts.", "The d shell of Sr is wide enough to take in part of the neighbours' states, so its weight at the Fermi level can be too high.", "These states are calculated without spin–orbit coupling, which would split Au 5d and Sn 5p."], "values": {"filled_shells": {"Pd 4d": {"electrons_per_atom": 9.4, "centre_eV": -3.42, "lower_mark_eV": -4.6, "upper_mark_eV": -2.1}, "Au 5d": {"electrons_per_atom": 9.7, "centre_eV": -4.82, "lower_mark_eV": -5.8, "upper_mark_eV": -3.6}, "Sn 5s": {"electrons_per_atom": 1.6, "centre_eV": -7.48, "lower_mark_eV": -9.4, "upper_mark_eV": -2.0}, "Sn 5p": {"electrons_per_atom": 3.0, "centre_eV": -2.8, "lower_mark_eV": -5.9, "upper_mark_eV": -0.4}}, "states_at_the_fermi_level_per_eV_per_atom": 0.45, "mean_states_per_eV_per_atom_in_ranges_from_the_fermi_level": {"−1.5 to 0 eV": 0.48, "−0.3 to 0 eV": 0.44, "0 to 0.3 eV": 0.4, "0 to 1.5 eV": 0.35}, "shares_at_the_fermi_level_percent": {"Sn 5p": 49, "Sr 4d": 21, "Pd 4d": 10, "Sn 5s": 6, "Au 5d": 5, "the rest": 9}, "states_at_the_fermi_level_per_eV_per_atom_of_its_element": {"Sr 4d": 0.47, "Pd 4d": 0.23, "Au 5d": 0.12, "Sn 5s": 0.064, "Sn 5p": 0.55}}, "structure": {"origin_choice": 2, "cell": {"a": 4.722, "c": 10.806}, "sites": [["Sr", "2c", 0.25, 0.25, 0.2444], ["Pd", "2c", 0.25, 0.25, 0.6211], ["Au", "2a", 0.75, 0.25, 0], ["Sn", "2b", 0.75, 0.25, 0.5], ["Sn", "2c", 0.25, 0.25, 0.864]], "relaxed_in": "r²SCAN", "starting_structure": "a calculated one from the Open Quantum Materials Database"}, "ground_state": {"method": "r²SCAN", "program": "our DFT code", "energy_above_hull_meV_per_atom": 22, "magnetic_order": "none"}, "notes_on_the_results": {"notes": ["Within 1.5 eV of the Fermi level the density of states, per eV and atom and averaged over about 0.1 eV, is highest (0.54) at −0.65 eV. Within 1.5 eV of the Fermi level it is lowest (0.25) at the upper end of that range."]}, "run_times": {"this_property": ["Our DFT code, r²SCAN single point with density of states, 2 runs (10 atoms, 256 k-points, 1,176-point k-mesh for the density of states): 23 to 24 s each on 16 vCPUs (AMD EPYC).", "Of these, the runs added for the analysis of the shells (methods run: r²SCAN) used 6.1 vCPU-minutes.", "Of these, the runs added for the analysis of the Fermi level (methods run: r²SCAN) used 6.4 vCPU-minutes.", "A calculation may also rest on runs that weren't added for it."]}}